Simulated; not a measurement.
{"material": "amorphous Be₀.₅Lu₀.₅O₁.₀₇N₀.₁₂ on GaN", "family": "amorphous insulators on GaN and silicon carbide", "design": {"channel": "GaN", "host": "Lu", "guest": "Be", "share": 0.5, "nitrogen": 0.1}, "what": "one periodic stack of amorphous Be₀.₅Lu₀.₅O₁.₀₇N₀.₁₂ and GaN(0001), with two interfaces", "formula": "Be28Ga120Lu28H18N128O67", "method": "Quenched from the melt with the learned potential PET-MAD, and partly relaxed in r²SCAN with the channel's inner planes held. The barriers use this stack's line-up, HSE06 edges for the channel, and dielectric-dependent PBE0 edges for the vibrating glass. The channel is two mirrored halves, whose backs are capped with hydrogen and face each other across a gap.", "check_against_measurements": {"summary": "Barriers for holes were compared with 18 photoemission values from three groups, mostly of simple oxides on GaN. A change of insulator within one group's values was 0.63 eV off, against 1.03 eV for predicting no change, but among the metal oxides alone it was hardly better than predicting no change. Barriers for electrons failed the same check (1.6 eV off, no better than no change), and oxynitrides, the interface's own dipole and the other properties are unchecked.", "properties": {"barrier for holes": {"bar": "missed, with an error in a change of 0.63 eV, where 0.5 was allowed and predicting no change gives 1.03", "least_change_taken_as_resolved": "0.65 eV"}}, "failed": {"barrier for electrons": "an error in a change of 1.63 eV, against a bar of 0.50 and 1.60 for predicting no change"}}, "known_limit": "Against 12 measured cases on GaN and SiC, ten of this method's conduction edges were within about 0.8 eV, as often high as low. MgO's was about 3 eV too low, and that of an oxide of Al and Ti 1.5 eV too high. So a change in the barrier for electrons between insulators was no better than predicting none.", "caveats": ["By our own rule, a cell is partly crystallised if its cations' strongest Bragg peak is over half a perfect crystal's. Glassy ones have 0.15 to 0.4 of it, and some lie between.", "The hybrid's gaps of these glasses can miss those of real films by about 2 eV either way. Silica's is 9.9 eV against a measured 8.9 (Afanas'ev and Stesmans, 2000), and MgO's barriers on GaN are 2.3 eV for holes and 0.1 for electrons, against a measured 1.2 and 2.8 (Supardan and colleagues, 2019)."], "quench_ps": 13.8, "partly_crystallised": false, "strongest_bragg_peak_of_the_cations": 0.163, "barriers_ev": {"electrons": 1.952, "holes": 0.273}, "r2scan_gap_at_one_k_point_ev": 1.273, "largest_force_left_ev_angstrom": 0.059, "structure_from_learned_potential": {"lattice_angstrom": [[9.567, 5.524, 0.0], [-9.567, 5.524, 0.0], [0.0, 0.0, 44.749]], "sites_fractional": [["Ga", 0.0046, 0.5148, 0.6286], ["Ga", 0.1665, 0.8327, 0.6177], ["Ga", 0.9927, 0.0042, 0.6267], ["Ga", 0.1653, 0.3358, 0.6302], ["Ga", 0.3371, 0.6673, 0.6238], ["Ga", 0.3224, 0.156, 0.6251], ["Ga", 0.495, 0.4983, 0.6288], ["Ga", 0.6689, 0.8385, 0.6282], ["Ga", 0.5035, 0.0052, 0.6249], ["Ga", 0.6609, 0.3364, 0.6249], ["Ga", 0.8309, 0.6639, 0.6303], ["Ga", 0.835, 0.1759, 0.6289], ["N", 0.1721, 0.6696, 0.61], ["N", 0.3346, 0.9989, 0.6102], ["N", 0.1613, 0.1686, 0.613], ["N", 0.3305, 0.4975, 0.6128], ["N", 0.5024, 0.8368, 0.6124], ["N", 0.4885, 0.3297, 0.6127], ["N", 0.6648, 0.6667, 0.6144], ["N", 0.8293, 0.0066, 0.6126], ["N", 0.669, 0.1723, 0.6124], ["N", 0.8335, 0.5021, 0.6125], ["N", 0.998, 0.8347, 0.6137], ["N", 0.0028, 0.3427, 0.6148], ["Ga", 0.1668, 0.6646, 0.5669], ["Ga", 0.3353, 0.0016, 0.5668], ["Ga", 0.1656, 0.1677, 0.5692], ["Ga", 0.3328, 0.4982, 0.5691], ["Ga", 0.5011, 0.8339, 0.5686], ["Ga", 0.4986, 0.3337, 0.5689], ["Ga", 0.6662, 0.6664, 0.5701], ["Ga", 0.8321, 0.0012, 0.5691], ["Ga", 0.6685, 0.1681, 0.5688], ["Ga", 0.8342, 0.5008, 0.5692], ["Ga", 0.9969, 0.833, 0.5684], ["Ga", 0.0007, 0.3346, 0.5703], ["N", 0.0, 0.5, 0.5547], ["N", 0.1667, 0.8333, 0.5547], ["N", 0.0, 0.0, 0.5547], ["N", 0.1667, 0.3333, 0.5547], ["N", 0.3333, 0.6667, 0.5547], ["N", 0.3333, 0.1667, 0.5547], ["N", 0.5, 0.5, 0.5547], ["N", 0.6667, 0.8333, 0.5547], ["N", 0.5, 0.0, 0.5547], ["N", 0.6667, 0.3333, 0.5547], ["N", 0.8333, 0.6667, 0.5547], ["N", 0.8333, 0.1667, 0.5547], ["Ga", 0.0, 0.5, 0.5109], ["Ga", 0.1667, 0.8333, 0.5109], ["Ga", 0.0, 0.0, 0.5109], ["Ga", 0.1667, 0.3333, 0.5109], ["Ga", 0.3333, 0.6667, 0.5109], ["Ga", 0.3333, 0.1667, 0.5109], ["Ga", 0.5, 0.5, 0.5109], ["Ga", 0.6667, 0.8333, 0.5109], ["Ga", 0.5, 0.0, 0.5109], ["Ga", 0.6667, 0.3333, 0.5109], ["Ga", 0.8333, 0.6667, 0.5109], ["Ga", 0.8333, 0.1667, 0.5109], ["N", 0.1667, 0.6667, 0.4966], ["N", 0.3333, 1.0, 0.4966], ["N", 0.1667, 0.1667, 0.4966], ["N", 0.3333, 0.5, 0.4966], ["N", 0.5, 0.8333, 0.4966], ["N", 0.5, 0.3333, 0.4966], ["N", 0.6667, 0.6667, 0.4966], ["N", 0.8333, 1.0, 0.4966], ["N", 0.6667, 0.1667, 0.4966], ["N", 0.8333, 0.5, 0.4966], ["N", 0.0, 0.8333, 0.4966], ["N", 1.0, 0.3333, 0.4966], ["Ga", 0.1667, 0.6667, 0.4529], ["Ga", 0.3333, 1.0, 0.4529], ["Ga", 0.1667, 0.1667, 0.4529], ["Ga", 0.3333, 0.5, 0.4529], ["Ga", 0.5, 0.8333, 0.4529], ["Ga", 0.5, 0.3333, 0.4529], ["Ga", 0.6667, 0.6667, 0.4529], ["Ga", 0.8333, 1.0, 0.4529], ["Ga", 0.6667, 0.1667, 0.4529], ["Ga", 0.8333, 0.5, 0.4529], ["Ga", 0.0, 0.8333, 0.4529], ["Ga", 1.0, 0.3333, 0.4529], ["N", 0.0, 0.5, 0.4386], ["N", 0.1667, 0.8333, 0.4386], ["N", 0.0, 0.0, 0.4386], ["N", 0.1667, 0.3333, 0.4386], ["N", 0.3333, 0.6667, 0.4386], ["N", 0.3333, 0.1667, 0.4386], ["N", 0.5, 0.5, 0.4386], ["N", 0.6667, 0.8333, 0.4386], ["N", 0.5, 0.0, 0.4386], ["N", 0.6667, 0.3333, 0.4386], ["N", 0.8333, 0.6667, 0.4386], ["N", 0.8333, 0.1667, 0.4386], ["Ga", 0.0, 0.5, 0.3948], ["Ga", 0.1667, 0.8333, 0.3948], ["Ga", 0.0, 0.0, 0.3948], ["Ga", 0.1667, 0.3333, 0.3948], ["Ga", 0.3333, 0.6667, 0.3948], ["Ga", 0.3333, 0.1667, 0.3948], ["Ga", 0.5, 0.5, 0.3948], ["Ga", 0.6667, 0.8333, 0.3948], ["Ga", 0.5, 0.0, 0.3948], ["Ga", 0.6667, 0.3333, 0.3948], ["Ga", 0.8333, 0.6667, 0.3948], ["Ga", 0.8333, 0.1667, 0.3948], ["N", 0.1667, 0.6667, 0.3805], ["N", 0.3333, 1.0, 0.3805], ["N", 0.1667, 0.1667, 0.3805], ["N", 0.3333, 0.5, 0.3805], ["N", 0.5, 0.8333, 0.3805], ["N", 0.5, 0.3333, 0.3805], ["N", 0.6667, 0.6667, 0.3805], ["N", 0.8333, 1.0, 0.3805], ["N", 0.6667, 0.1667, 0.3805], ["N", 0.8333, 0.5, 0.3805], ["N", 0.0, 0.8333, 0.3805], ["N", 1.0, 0.3333, 0.3805], ["H", 0.3333, 1.0, 0.3577], ["H", 0.1667, 0.1667, 0.3577], ["H", 0.3333, 0.5, 0.3577], ["H", 0.5, 0.8333, 0.3577], ["H", 0.6667, 0.6667, 0.3577], ["H", 0.6667, 0.1667, 0.3577], ["H", 0.8333, 0.5, 0.3577], ["H", 0.0, 0.8333, 0.3577], ["H", 1.0, 0.3333, 0.3577], ["Ga", 0.0061, 0.5011, 0.0025], ["Ga", 0.1641, 0.8364, 0.0001], ["Ga", 0.9998, 0.0004, 0.9999], ["Ga", 0.1745, 0.3359, 0.0031], ["Ga", 0.335, 0.669, 0.002], ["Ga", 0.3296, 0.1602, 0.9967], ["Ga", 0.5011, 0.4954, 0.0003], ["Ga", 0.6648, 0.8289, 0.9986], ["Ga", 0.5052, 0.0067, 0.0017], ["Ga", 0.6735, 0.3318, 0.9975], ["Ga", 0.836, 0.6664, 0.0007], ["Ga", 0.8388, 0.167, 0.0026], ["N", 0.168, 0.6712, 0.0149], ["N", 0.3337, 0.0005, 0.0143], ["N", 0.1683, 0.1661, 0.0143], ["N", 0.339, 0.5033, 0.0153], ["N", 0.5029, 0.8362, 0.0141], ["N", 0.5014, 0.3259, 0.0121], ["N", 0.6666, 0.6638, 0.0141], ["N", 0.8313, 0.996, 0.0141], ["N", 0.6741, 0.1698, 0.0149], ["N", 0.8362, 0.4988, 0.0143], ["N", 0.9988, 0.8347, 0.0147], ["N", 0.0053, 0.3335, 0.0159], ["Ga", 0.167, 0.668, 0.0585], ["Ga", 0.333, 0.0005, 0.0578], ["Ga", 0.1673, 0.1659, 0.058], ["Ga", 0.3348, 0.5008, 0.0588], ["Ga", 0.5011, 0.8341, 0.058], ["Ga", 0.5001, 0.3313, 0.0568], ["Ga", 0.6666, 0.6664, 0.0578], ["Ga", 0.8329, 0.9987, 0.058], ["Ga", 0.6677, 0.1679, 0.0584], ["Ga", 0.8328, 0.4993, 0.058], ["Ga", 1.0, 0.8335, 0.0582], ["Ga", 0.0006, 0.3334, 0.0592], ["N", 0.0, 0.5, 0.0723], ["N", 0.1667, 0.8333, 0.0723], ["N", 0.0, 0.0, 0.0723], ["N", 0.1667, 0.3333, 0.0723], ["N", 0.3333, 0.6667, 0.0723], ["N", 0.3333, 0.1667, 0.0723], ["N", 0.5, 0.5, 0.0723], ["N", 0.6667, 0.8333, 0.0723], ["N", 0.5, 0.0, 0.0723], ["N", 0.6667, 0.3333, 0.0723], ["N", 0.8333, 0.6667, 0.0723], ["N", 0.8333, 0.1667, 0.0723], ["Ga", 0.0, 0.5, 0.1161], ["Ga", 0.1667, 0.8333, 0.1161], ["Ga", 0.0, 0.0, 0.1161], ["Ga", 0.1667, 0.3333, 0.1161], ["Ga", 0.3333, 0.6667, 0.1161], ["Ga", 0.3333, 0.1667, 0.1161], ["Ga", 0.5, 0.5, 0.1161], ["Ga", 0.6667, 0.8333, 0.1161], ["Ga", 0.5, 0.0, 0.1161], ["Ga", 0.6667, 0.3333, 0.1161], ["Ga", 0.8333, 0.6667, 0.1161], ["Ga", 0.8333, 0.1667, 0.1161], ["N", 0.1667, 0.6667, 0.1304], ["N", 0.3333, 1.0, 0.1304], ["N", 0.1667, 0.1667, 0.1304], ["N", 0.3333, 0.5, 0.1304], ["N", 0.5, 0.8333, 0.1304], ["N", 0.5, 0.3333, 0.1304], ["N", 0.6667, 0.6667, 0.1304], ["N", 0.8333, 1.0, 0.1304], ["N", 0.6667, 0.1667, 0.1304], ["N", 0.8333, 0.5, 0.1304], ["N", 0.0, 0.8333, 0.1304], ["N", 1.0, 0.3333, 0.1304], ["Ga", 0.1667, 0.6667, 0.1741], ["Ga", 0.3333, 1.0, 0.1741], ["Ga", 0.1667, 0.1667, 0.1741], ["Ga", 0.3333, 0.5, 0.1741], ["Ga", 0.5, 0.8333, 0.1741], ["Ga", 0.5, 0.3333, 0.1741], ["Ga", 0.6667, 0.6667, 0.1741], ["Ga", 0.8333, 1.0, 0.1741], ["Ga", 0.6667, 0.1667, 0.1741], ["Ga", 0.8333, 0.5, 0.1741], ["Ga", 0.0, 0.8333, 0.1741], ["Ga", 1.0, 0.3333, 0.1741], ["N", 0.0, 0.5, 0.1884], ["N", 0.1667, 0.8333, 0.1884], ["N", 0.0, 0.0, 0.1884], ["N", 0.1667, 0.3333, 0.1884], ["N", 0.3333, 0.6667, 0.1884], ["N", 0.3333, 0.1667, 0.1884], ["N", 0.5, 0.5, 0.1884], ["N", 0.6667, 0.8333, 0.1884], ["N", 0.5, 0.0, 0.1884], ["N", 0.6667, 0.3333, 0.1884], ["N", 0.8333, 0.6667, 0.1884], ["N", 0.8333, 0.1667, 0.1884], ["Ga", 0.0, 0.5, 0.2322], ["Ga", 0.1667, 0.8333, 0.2322], ["Ga", 0.0, 0.0, 0.2322], ["Ga", 0.1667, 0.3333, 0.2322], ["Ga", 0.3333, 0.6667, 0.2322], ["Ga", 0.3333, 0.1667, 0.2322], ["Ga", 0.5, 0.5, 0.2322], ["Ga", 0.6667, 0.8333, 0.2322], ["Ga", 0.5, 0.0, 0.2322], ["Ga", 0.6667, 0.3333, 0.2322], ["Ga", 0.8333, 0.6667, 0.2322], ["Ga", 0.8333, 0.1667, 0.2322], ["N", 0.1667, 0.6667, 0.2465], ["N", 0.3333, 1.0, 0.2465], ["N", 0.1667, 0.1667, 0.2465], ["N", 0.3333, 0.5, 0.2465], ["N", 0.5, 0.8333, 0.2465], ["N", 0.5, 0.3333, 0.2465], ["N", 0.6667, 0.6667, 0.2465], ["N", 0.8333, 1.0, 0.2465], ["N", 0.6667, 0.1667, 0.2465], ["N", 0.8333, 0.5, 0.2465], ["N", 0.0, 0.8333, 0.2465], ["N", 1.0, 0.3333, 0.2465], ["H", 0.3333, 1.0, 0.2693], ["H", 0.1667, 0.1667, 0.2693], ["H", 0.3333, 0.5, 0.2693], ["H", 0.5, 0.8333, 0.2693], ["H", 0.6667, 0.6667, 0.2693], ["H", 0.6667, 0.1667, 0.2693], ["H", 0.8333, 0.5, 0.2693], ["H", 0.0, 0.8333, 0.2693], ["H", 1.0, 0.3333, 0.2693], ["O", 0.2942, 0.5065, 0.9143], ["O", 0.4847, 0.7912, 0.8023], ["Lu", 0.8782, 0.5055, 0.9362], ["Lu", 0.6319, 0.7289, 0.8204], ["Lu", 0.3423, 0.8532, 0.9403], ["Be", 0.4791, 0.2313, 0.8866], ["Be", 0.1426, 0.6791, 0.8735], ["O", 0.6412, 0.749, 0.9012], ["O", 0.1175, 0.0632, 0.7181], ["Lu", 0.8662, 0.0483, 0.7024], ["Lu", 0.6272, 0.035, 0.8226], ["Be", 0.4666, 0.2511, 0.8071], ["O", 0.6695, 0.0275, 0.7171], ["Be", 0.7625, 0.4469, 0.7366], ["O", 0.2678, 0.0764, 0.6639], ["O", 0.0054, 0.733, 0.72], ["O", 0.7673, 0.9409, 0.7974], ["Be", 0.3686, 0.0279, 0.6815], ["Be", 0.9443, 0.6073, 0.692], ["N", 0.8402, 0.4407, 0.7042], ["O", 0.6696, 0.9026, 0.8532], ["O", 0.7683, 0.4578, 0.8514], ["O", 0.2376, 0.9366, 0.8233], ["N", 0.1673, 0.5749, 0.8553], ["O", 0.2235, 0.7813, 0.8997], ["Lu", 0.0183, 0.8418, 0.8314], ["O", 0.0236, 0.4755, 0.9611], ["O", 0.0464, 0.1568, 0.7976], ["O", 0.657, 0.2808, 0.7431], ["N", 0.0525, 0.4279, 0.7944], ["O", 0.3367, 0.6684, 0.6666], ["O", 0.0129, 0.7108, 0.8708], ["Be", 0.9919, 0.2683, 0.8118], ["O", 0.6443, 0.6701, 0.7762], ["Be", 0.3207, 0.2502, 0.8689], ["Be", 0.7491, 0.4765, 0.6805], ["O", 0.0932, 0.9431, 0.9086], ["O", 0.6119, 0.2357, 0.8953], ["Lu", 0.2753, 0.6159, 0.8118], ["Lu", 0.4706, 0.0794, 0.7523], ["N", 0.8685, 0.5192, 0.7695], ["O", 0.4275, 0.1321, 0.7087], ["Be", 0.1067, 0.1798, 0.8349], ["Be", 0.1317, 0.986, 0.9456], ["O", 0.9831, 0.8992, 0.7871], ["Be", 0.2259, 0.8672, 0.793], ["N", 0.4404, 0.5728, 0.849], ["O", 0.8775, 0.3853, 0.8966], ["O", 0.8875, 0.1851, 0.9602], ["Be", 0.1072, 0.8214, 0.8972], ["Lu", 0.1603, 0.3906, 0.7571], ["Be", 0.7359, 0.3898, 0.8869], ["Lu", 0.6658, 0.2152, 0.6959], ["O", 0.6317, 0.3467, 0.665], ["O", 0.513, 0.0337, 0.961], ["O", 0.8043, 0.0149, 0.9178], ["Lu", 0.0678, 0.8954, 0.6877], ["N", 0.461, 0.3714, 0.8879], ["O", 0.8047, 0.7311, 0.8503], ["Lu", 0.6622, 0.6261, 0.9351], ["Lu", 0.1953, 0.7441, 0.7378], ["Lu", 0.6786, 0.1434, 0.929], ["O", 0.535, 0.4173, 0.814], ["O", 0.7926, 0.8513, 0.7277], ["Be", 0.6378, 0.3742, 0.8315], ["O", 0.2604, 0.8484, 0.689], ["O", 0.6737, 0.5328, 0.7301], ["Lu", 0.4675, 0.7866, 0.8755], ["Lu", 0.0153, 0.401, 0.6944], ["O", 0.3986, 0.2113, 0.777], ["Be", 0.0202, 0.3352, 0.9583], ["O", 0.1679, 0.3303, 0.6724], ["Lu", 0.8202, 0.2801, 0.7693], ["Lu", 0.3234, 0.3233, 0.9312], ["Be", 0.2557, 0.527, 0.9454], ["O", 0.1663, 0.541, 0.7277], ["O", 0.1555, 0.7051, 0.7885], ["O", 0.4668, 0.5008, 0.6705], ["O", 0.0439, 0.0217, 0.8536], ["O", 0.4778, 0.6645, 0.7131], ["O", 0.6631, 0.8482, 0.6694], ["Be", 0.392, 0.4324, 0.8222], ["Lu", 0.6117, 0.8648, 0.7597], ["O", 0.5341, 0.9067, 0.9153], ["Lu", 0.2907, 0.2481, 0.6948], ["O", 0.301, 0.3241, 0.7386], ["O", 0.8349, 0.6486, 0.9598], ["O", 0.5574, 0.212, 0.8255], ["O", 0.9989, 0.0066, 0.9582], ["Be", 0.3534, 0.007, 0.8489], ["O", 0.7158, 0.3288, 0.9571], ["N", 0.8301, 0.6465, 0.6719], ["O", 0.2754, 0.2846, 0.8377], ["O", 0.0387, 0.2716, 0.8467], ["O", 0.8286, 0.2283, 0.817], ["O", 0.9615, 0.9865, 0.667], ["O", 0.8434, 0.2006, 0.6707], ["O", 0.4187, 0.8585, 0.7399], ["O", 0.7633, 0.5491, 0.9014], ["Be", 0.5041, 0.5121, 0.8722], ["O", 0.4441, 0.9402, 0.8528], ["O", 0.175, 0.3654, 0.9606], ["O", 0.2792, 0.1385, 0.9559], ["O", 0.6294, 0.0649, 0.7761], ["O", 0.5011, 0.0281, 0.6657], ["O", 0.1635, 0.8625, 0.959], ["O", 0.3414, 0.4742, 0.7911], ["Be", 0.8282, 0.6148, 0.8691], ["Lu", 0.942, 0.4057, 0.8493], ["Lu", 0.4947, 0.8605, 0.6946], ["Be", 0.9198, 0.9987, 0.7938], ["Be", 0.9017, 0.0573, 0.9454], ["Lu", 0.2259, 0.4233, 0.8717], ["O", 0.3198, 0.67, 0.9608], ["Be", 0.2141, 0.7012, 0.674], ["Lu", 0.8461, 0.709, 0.7565], ["O", 0.2448, 0.9417, 0.763], ["Lu", 0.6717, 0.6818, 0.6963], ["Lu", 0.8289, 0.9141, 0.8788], ["Lu", 0.1808, 0.0959, 0.7638], ["O", 0.959, 0.2464, 0.7345], ["O", 0.3324, 0.1078, 0.8722], ["O", 0.1877, 0.2143, 0.893], ["Be", 0.0118, 0.5478, 0.784], ["Be", 0.1484, 0.0624, 0.8846], ["N", 0.0578, 0.5926, 0.6678], ["Be", 0.6501, 0.8668, 0.9261], ["Be", 0.3972, 0.582, 0.6848], ["O", 0.6638, 0.8088, 0.9578], ["O", 0.4884, 0.4769, 0.9591], ["Lu", 0.5014, 0.451, 0.7637]]}, "structure_after_r2scan": {"lattice_angstrom": [[9.567, 5.524, 0.0], [-9.567, 5.524, 0.0], [0.0, 0.0, 44.749]], "sites_fractional": [["Ga", 0.0036, 0.5126, 0.6288], ["Ga", 0.1667, 0.8319, 0.6188], ["Ga", 0.9924, 0.002, 0.6271], ["Ga", 0.1646, 0.3335, 0.6302], ["Ga", 0.3364, 0.6655, 0.624], ["Ga", 0.322, 0.1545, 0.6252], ["Ga", 0.494, 0.4966, 0.6288], ["Ga", 0.6681, 0.8365, 0.6284], ["Ga", 0.503, 0.0037, 0.6248], ["Ga", 0.6603, 0.3346, 0.6252], ["Ga", 0.8295, 0.6609, 0.6306], ["Ga", 0.8344, 0.1737, 0.6291], ["N", 0.1719, 0.6687, 0.6101], ["N", 0.3344, 0.9979, 0.6101], ["N", 0.1609, 0.1666, 0.613], ["N", 0.3298, 0.4962, 0.6126], ["N", 0.5017, 0.8352, 0.6123], ["N", 0.488, 0.3283, 0.6126], ["N", 0.6641, 0.6651, 0.6143], ["N", 0.8293, 0.0049, 0.6127], ["N", 0.6687, 0.171, 0.6123], ["N", 0.8326, 0.5, 0.6124], ["N", 0.9976, 0.8328, 0.6137], ["N", 0.0022, 0.3404, 0.6146], ["Ga", 0.1669, 0.6648, 0.5673], ["Ga", 0.3351, 0.0012, 0.5671], ["Ga", 0.1655, 0.1676, 0.5694], ["Ga", 0.3326, 0.4979, 0.5692], ["Ga", 0.5011, 0.8337, 0.5689], ["Ga", 0.4984, 0.3336, 0.5691], ["Ga", 0.6662, 0.6662, 0.5703], ["Ga", 0.832, 0.001, 0.5694], ["Ga", 0.6685, 0.1681, 0.569], ["Ga", 0.834, 0.5006, 0.5694], ["Ga", 0.997, 0.8328, 0.5689], ["Ga", 0.0006, 0.3344, 0.5705], ["N", 0.0, 0.5, 0.5547], ["N", 0.1667, 0.8333, 0.5547], ["N", 0.0, 0.0, 0.5547], ["N", 0.1667, 0.3333, 0.5547], ["N", 0.3333, 0.6667, 0.5547], ["N", 0.3333, 0.1667, 0.5547], ["N", 0.5, 0.5, 0.5547], ["N", 0.6667, 0.8333, 0.5547], ["N", 0.5, 0.0, 0.5547], ["N", 0.6667, 0.3333, 0.5547], ["N", 0.8333, 0.6667, 0.5547], ["N", 0.8333, 0.1667, 0.5547], ["Ga", 0.0, 0.5, 0.5109], ["Ga", 0.1667, 0.8333, 0.5109], ["Ga", 0.0, 0.0, 0.5109], ["Ga", 0.1667, 0.3333, 0.5109], ["Ga", 0.3333, 0.6667, 0.5109], ["Ga", 0.3333, 0.1667, 0.5109], ["Ga", 0.5, 0.5, 0.5109], ["Ga", 0.6667, 0.8333, 0.5109], ["Ga", 0.5, 0.0, 0.5109], ["Ga", 0.6667, 0.3333, 0.5109], ["Ga", 0.8333, 0.6667, 0.5109], ["Ga", 0.8333, 0.1667, 0.5109], ["N", 0.1667, 0.6667, 0.4966], ["N", 0.3333, 1.0, 0.4966], ["N", 0.1667, 0.1667, 0.4966], ["N", 0.3333, 0.5, 0.4966], ["N", 0.5, 0.8333, 0.4966], ["N", 0.5, 0.3333, 0.4966], ["N", 0.6667, 0.6667, 0.4966], ["N", 0.8333, 1.0, 0.4966], ["N", 0.6667, 0.1667, 0.4966], ["N", 0.8333, 0.5, 0.4966], ["N", 0.0, 0.8333, 0.4966], ["N", 1.0, 0.3333, 0.4966], ["Ga", 0.1667, 0.6667, 0.4529], ["Ga", 0.3333, 1.0, 0.4529], ["Ga", 0.1667, 0.1667, 0.4529], ["Ga", 0.3333, 0.5, 0.4529], ["Ga", 0.5, 0.8333, 0.4529], ["Ga", 0.5, 0.3333, 0.4529], ["Ga", 0.6667, 0.6667, 0.4529], ["Ga", 0.8333, 1.0, 0.4529], ["Ga", 0.6667, 0.1667, 0.4529], ["Ga", 0.8333, 0.5, 0.4529], ["Ga", 0.0, 0.8333, 0.4529], ["Ga", 1.0, 0.3333, 0.4529], ["N", 0.0, 0.5, 0.4386], ["N", 0.1667, 0.8333, 0.4386], ["N", 0.0, 0.0, 0.4386], ["N", 0.1667, 0.3333, 0.4386], ["N", 0.3333, 0.6667, 0.4386], ["N", 0.3333, 0.1667, 0.4386], ["N", 0.5, 0.5, 0.4386], ["N", 0.6667, 0.8333, 0.4386], ["N", 0.5, 0.0, 0.4386], ["N", 0.6667, 0.3333, 0.4386], ["N", 0.8333, 0.6667, 0.4386], ["N", 0.8333, 0.1667, 0.4386], ["Ga", 0.0, 0.5, 0.3948], ["Ga", 0.1667, 0.8333, 0.3948], ["Ga", 0.0, 0.0, 0.3948], ["Ga", 0.1667, 0.3333, 0.3948], ["Ga", 0.3333, 0.6667, 0.3948], ["Ga", 0.3333, 0.1667, 0.3948], ["Ga", 0.5, 0.5, 0.3948], ["Ga", 0.6667, 0.8333, 0.3948], ["Ga", 0.5, 0.0, 0.3948], ["Ga", 0.6667, 0.3333, 0.3948], ["Ga", 0.8333, 0.6667, 0.3948], ["Ga", 0.8333, 0.1667, 0.3948], ["N", 0.1667, 0.6667, 0.3805], ["N", 0.3333, 1.0, 0.3805], ["N", 0.1667, 0.1667, 0.3805], ["N", 0.3333, 0.5, 0.3805], ["N", 0.5, 0.8333, 0.3805], ["N", 0.5, 0.3333, 0.3805], ["N", 0.6667, 0.6667, 0.3805], ["N", 0.8333, 1.0, 0.3805], ["N", 0.6667, 0.1667, 0.3805], ["N", 0.8333, 0.5, 0.3805], ["N", 0.0, 0.8333, 0.3805], ["N", 1.0, 0.3333, 0.3805], ["H", 0.3333, 1.0, 0.3577], ["H", 0.1667, 0.1667, 0.3577], ["H", 0.3333, 0.5, 0.3577], ["H", 0.5, 0.8333, 0.3577], ["H", 0.6667, 0.6667, 0.3577], ["H", 0.6667, 0.1667, 0.3577], ["H", 0.8333, 0.5, 0.3577], ["H", 0.0, 0.8333, 0.3577], ["H", 1.0, 0.3333, 0.3577], ["Ga", 0.0052, 0.5009, 0.0025], ["Ga", 0.1636, 0.8361, 0.0003], ["Ga", 0.999, 0.0001, 0.9998], ["Ga", 0.1738, 0.3353, 0.0029], ["Ga", 0.3344, 0.6679, 0.0021], ["Ga", 0.3289, 0.1591, 0.9966], ["Ga", 0.5006, 0.4947, 0.0001], ["Ga", 0.6639, 0.828, 0.9985], ["Ga", 0.5042, 0.0062, 0.0014], ["Ga", 0.6724, 0.3306, 0.9974], ["Ga", 0.8349, 0.6659, 0.0004], ["Ga", 0.8381, 0.1667, 0.0023], ["N", 0.1676, 0.6706, 0.015], ["N", 0.3334, 0.0002, 0.0146], ["N", 0.1678, 0.1658, 0.0144], ["N", 0.3384, 0.5024, 0.0153], ["N", 0.5022, 0.8356, 0.0142], ["N", 0.5008, 0.3253, 0.0122], ["N", 0.666, 0.6633, 0.0141], ["N", 0.8307, 0.996, 0.014], ["N", 0.6735, 0.169, 0.0149], ["N", 0.8355, 0.4982, 0.0143], ["N", 0.9979, 0.8343, 0.0147], ["N", 0.0047, 0.3332, 0.0159], ["Ga", 0.1668, 0.668, 0.0584], ["Ga", 0.3331, 0.0006, 0.0578], ["Ga", 0.1673, 0.166, 0.0579], ["Ga", 0.3346, 0.5006, 0.0586], ["Ga", 0.5011, 0.8342, 0.0578], ["Ga", 0.4999, 0.3311, 0.0567], ["Ga", 0.6665, 0.6664, 0.0576], ["Ga", 0.8328, 0.9987, 0.0578], ["Ga", 0.6676, 0.1677, 0.0582], ["Ga", 0.8327, 0.4994, 0.0578], ["Ga", 0.9996, 0.8334, 0.058], ["Ga", 0.0005, 0.3333, 0.059], ["N", 0.0, 0.5, 0.0723], ["N", 0.1667, 0.8333, 0.0723], ["N", 0.0, 0.0, 0.0723], ["N", 0.1667, 0.3333, 0.0723], ["N", 0.3333, 0.6667, 0.0723], ["N", 0.3333, 0.1667, 0.0723], ["N", 0.5, 0.5, 0.0723], ["N", 0.6667, 0.8333, 0.0723], ["N", 0.5, 0.0, 0.0723], ["N", 0.6667, 0.3333, 0.0723], ["N", 0.8333, 0.6667, 0.0723], ["N", 0.8333, 0.1667, 0.0723], ["Ga", 0.0, 0.5, 0.1161], ["Ga", 0.1667, 0.8333, 0.1161], ["Ga", 0.0, 0.0, 0.1161], ["Ga", 0.1667, 0.3333, 0.1161], ["Ga", 0.3333, 0.6667, 0.1161], ["Ga", 0.3333, 0.1667, 0.1161], ["Ga", 0.5, 0.5, 0.1161], ["Ga", 0.6667, 0.8333, 0.1161], ["Ga", 0.5, 0.0, 0.1161], ["Ga", 0.6667, 0.3333, 0.1161], ["Ga", 0.8333, 0.6667, 0.1161], ["Ga", 0.8333, 0.1667, 0.1161], ["N", 0.1667, 0.6667, 0.1304], ["N", 0.3333, 1.0, 0.1304], ["N", 0.1667, 0.1667, 0.1304], ["N", 0.3333, 0.5, 0.1304], ["N", 0.5, 0.8333, 0.1304], ["N", 0.5, 0.3333, 0.1304], ["N", 0.6667, 0.6667, 0.1304], ["N", 0.8333, 1.0, 0.1304], ["N", 0.6667, 0.1667, 0.1304], ["N", 0.8333, 0.5, 0.1304], ["N", 0.0, 0.8333, 0.1304], ["N", 1.0, 0.3333, 0.1304], ["Ga", 0.1667, 0.6667, 0.1741], ["Ga", 0.3333, 1.0, 0.1741], ["Ga", 0.1667, 0.1667, 0.1741], ["Ga", 0.3333, 0.5, 0.1741], ["Ga", 0.5, 0.8333, 0.1741], ["Ga", 0.5, 0.3333, 0.1741], ["Ga", 0.6667, 0.6667, 0.1741], ["Ga", 0.8333, 1.0, 0.1741], ["Ga", 0.6667, 0.1667, 0.1741], ["Ga", 0.8333, 0.5, 0.1741], ["Ga", 0.0, 0.8333, 0.1741], ["Ga", 1.0, 0.3333, 0.1741], ["N", 0.0, 0.5, 0.1884], ["N", 0.1667, 0.8333, 0.1884], ["N", 0.0, 0.0, 0.1884], ["N", 0.1667, 0.3333, 0.1884], ["N", 0.3333, 0.6667, 0.1884], ["N", 0.3333, 0.1667, 0.1884], ["N", 0.5, 0.5, 0.1884], ["N", 0.6667, 0.8333, 0.1884], ["N", 0.5, 0.0, 0.1884], ["N", 0.6667, 0.3333, 0.1884], ["N", 0.8333, 0.6667, 0.1884], ["N", 0.8333, 0.1667, 0.1884], ["Ga", 0.0, 0.5, 0.2322], ["Ga", 0.1667, 0.8333, 0.2322], ["Ga", 0.0, 0.0, 0.2322], ["Ga", 0.1667, 0.3333, 0.2322], ["Ga", 0.3333, 0.6667, 0.2322], ["Ga", 0.3333, 0.1667, 0.2322], ["Ga", 0.5, 0.5, 0.2322], ["Ga", 0.6667, 0.8333, 0.2322], ["Ga", 0.5, 0.0, 0.2322], ["Ga", 0.6667, 0.3333, 0.2322], ["Ga", 0.8333, 0.6667, 0.2322], ["Ga", 0.8333, 0.1667, 0.2322], ["N", 0.1667, 0.6667, 0.2465], ["N", 0.3333, 1.0, 0.2465], ["N", 0.1667, 0.1667, 0.2465], ["N", 0.3333, 0.5, 0.2465], ["N", 0.5, 0.8333, 0.2465], ["N", 0.5, 0.3333, 0.2465], ["N", 0.6667, 0.6667, 0.2465], ["N", 0.8333, 1.0, 0.2465], ["N", 0.6667, 0.1667, 0.2465], ["N", 0.8333, 0.5, 0.2465], ["N", 0.0, 0.8333, 0.2465], ["N", 1.0, 0.3333, 0.2465], ["H", 0.3333, 1.0, 0.2693], ["H", 0.1667, 0.1667, 0.2693], ["H", 0.3333, 0.5, 0.2693], ["H", 0.5, 0.8333, 0.2693], ["H", 0.6667, 0.6667, 0.2693], ["H", 0.6667, 0.1667, 0.2693], ["H", 0.8333, 0.5, 0.2693], ["H", 0.0, 0.8333, 0.2693], ["H", 1.0, 0.3333, 0.2693], ["O", 0.2959, 0.504, 0.9143], ["O", 0.4787, 0.7825, 0.802], ["Lu", 0.8744, 0.5006, 0.936], ["Lu", 0.626, 0.7203, 0.82], ["Lu", 0.3398, 0.8481, 0.9403], ["Be", 0.4741, 0.2226, 0.8858], ["Be", 0.1358, 0.6721, 0.8743], ["O", 0.6403, 0.7488, 0.9017], ["O", 0.1137, 0.0575, 0.7188], ["Lu", 0.8646, 0.044, 0.7031], ["Lu", 0.6197, 0.0275, 0.8224], ["Be", 0.464, 0.2449, 0.8076], ["O", 0.667, 0.0215, 0.717], ["Be", 0.7578, 0.4394, 0.7365], ["O", 0.2651, 0.0723, 0.6637], ["O", 0.002, 0.7256, 0.7202], ["O", 0.7617, 0.9335, 0.7975], ["Be", 0.3649, 0.0226, 0.6812], ["Be", 0.941, 0.601, 0.6921], ["N", 0.8367, 0.4349, 0.7042], ["O", 0.6619, 0.8965, 0.8531], ["O", 0.7646, 0.4521, 0.8517], ["O", 0.2285, 0.9256, 0.8238], ["N", 0.163, 0.5689, 0.856], ["O", 0.2148, 0.7732, 0.9007], ["Lu", 0.0104, 0.8356, 0.8317], ["O", 0.0209, 0.4745, 0.9614], ["O", 0.0408, 0.1491, 0.7981], ["O", 0.6507, 0.274, 0.7433], ["N", 0.0475, 0.4199, 0.7949], ["O", 0.3339, 0.6647, 0.6665], ["O", 0.0074, 0.7053, 0.8714], ["Be", 0.9861, 0.2596, 0.8121], ["O", 0.6412, 0.6621, 0.7761], ["Be", 0.3135, 0.2401, 0.8691], ["Be", 0.7452, 0.472, 0.681], ["O", 0.0879, 0.937, 0.9092], ["O", 0.6072, 0.2286, 0.8948], ["Lu", 0.2707, 0.6063, 0.8119], ["Lu", 0.464, 0.0724, 0.7525], ["N", 0.8629, 0.5097, 0.7695], ["O", 0.4231, 0.1248, 0.7086], ["Be", 0.102, 0.1732, 0.8353], ["Be", 0.1292, 0.9823, 0.9457], ["O", 0.9771, 0.8921, 0.7872], ["Be", 0.2182, 0.8564, 0.7935], ["N", 0.4349, 0.5644, 0.8488], ["O", 0.8702, 0.3758, 0.8972], ["O", 0.8878, 0.1852, 0.9603], ["Be", 0.0997, 0.8143, 0.8977], ["Lu", 0.1539, 0.3814, 0.7574], ["Be", 0.7313, 0.383, 0.8867], ["Lu", 0.6624, 0.21, 0.6963], ["O", 0.6297, 0.3424, 0.665], ["O", 0.5104, 0.0308, 0.961], ["O", 0.8011, 0.0135, 0.9181], ["Lu", 0.0636, 0.8895, 0.6885], ["N", 0.4556, 0.3623, 0.8879], ["O", 0.7976, 0.7244, 0.8511], ["Lu", 0.6575, 0.6212, 0.9344], ["Lu", 0.1907, 0.7353, 0.7382], ["Lu", 0.6762, 0.1397, 0.9283], ["O", 0.5317, 0.4106, 0.8145], ["O", 0.7924, 0.8459, 0.7275], ["Be", 0.6371, 0.3692, 0.8311], ["O", 0.2566, 0.8439, 0.6884], ["O", 0.6698, 0.5259, 0.7299], ["Lu", 0.4608, 0.7773, 0.8754], ["Lu", 0.0118, 0.3958, 0.6947], ["O", 0.3926, 0.203, 0.7778], ["Be", 0.0198, 0.3356, 0.9583], ["O", 0.1658, 0.3257, 0.672], ["Lu", 0.8139, 0.2732, 0.77], ["Lu", 0.3225, 0.318, 0.9306], ["Be", 0.2605, 0.5243, 0.9456], ["O", 0.1621, 0.5331, 0.7283], ["O", 0.1507, 0.6956, 0.7884], ["O", 0.4652, 0.499, 0.6702], ["O", 0.0384, 0.0158, 0.8542], ["O", 0.4752, 0.6611, 0.7132], ["O", 0.6587, 0.8423, 0.6693], ["Be", 0.3872, 0.4234, 0.8222], ["Lu", 0.6058, 0.8569, 0.7595], ["O", 0.5302, 0.9018, 0.9153], ["Lu", 0.2867, 0.2413, 0.6954], ["O", 0.2975, 0.3172, 0.7388], ["O", 0.8297, 0.6439, 0.9598], ["O", 0.5591, 0.2079, 0.825], ["O", 0.9974, 0.0057, 0.9583], ["Be", 0.3428, 0.9945, 0.8494], ["O", 0.7125, 0.3247, 0.9573], ["N", 0.8271, 0.642, 0.6721], ["O", 0.2704, 0.2756, 0.8379], ["O", 0.0349, 0.2648, 0.8472], ["O", 0.8233, 0.2189, 0.8177], ["O", 0.9606, 0.9833, 0.6671], ["O", 0.8411, 0.1956, 0.6706], ["O", 0.4137, 0.8529, 0.7396], ["O", 0.7584, 0.543, 0.9015], ["Be", 0.4964, 0.498, 0.8709], ["O", 0.4356, 0.9304, 0.8529], ["O", 0.1739, 0.3642, 0.9606], ["O", 0.2776, 0.1357, 0.9562], ["O", 0.6228, 0.057, 0.7759], ["O", 0.4989, 0.0248, 0.6654], ["O", 0.1626, 0.8607, 0.9595], ["O", 0.3374, 0.4645, 0.7914], ["Be", 0.822, 0.6086, 0.8692], ["Lu", 0.9377, 0.398, 0.8493], ["Lu", 0.491, 0.857, 0.6946], ["Be", 0.9139, 0.9919, 0.7938], ["Be", 0.9004, 0.0566, 0.9453], ["Lu", 0.2233, 0.4183, 0.8719], ["O", 0.319, 0.6663, 0.9611], ["Be", 0.2111, 0.6975, 0.6736], ["Lu", 0.8433, 0.7005, 0.7566], ["O", 0.2375, 0.9327, 0.7637], ["Lu", 0.6683, 0.6766, 0.6966], ["Lu", 0.8214, 0.9105, 0.8784], ["Lu", 0.1747, 0.0873, 0.7647], ["O", 0.9553, 0.2389, 0.7342], ["O", 0.3285, 0.1003, 0.8719], ["O", 0.182, 0.2071, 0.8937], ["Be", 0.0066, 0.5393, 0.7844], ["Be", 0.1363, 0.0549, 0.8852], ["N", 0.0548, 0.5879, 0.6677], ["Be", 0.6476, 0.8643, 0.9262], ["Be", 0.3958, 0.5797, 0.6848], ["O", 0.6616, 0.8064, 0.958], ["O", 0.4848, 0.4743, 0.9592], ["Lu", 0.4972, 0.4418, 0.7638]]}, "definitions": "The barrier for holes is the channel's valence edge less the insulator's, and that for electrons is the insulator's conduction edge less the channel's. By our own rule, the glass's valence edge passes over one filled level for every 20 anions, which in oxides usually puts it 0.2 to 0.7 eV under the highest, and with nitrogen can put it further. Its conduction edge passes over up to as many empty levels that are spread over fewer than ten atoms.", "run_times": ["r²SCAN and HSE06 on the channel's crystal (4 atoms): 11 s on 16 vCPUs (Intel Xeon).", "melt, quench and vibrations of the glass with PET-MAD, 6 runs (118 atoms): 2,245 to 2,839 s each on 4 vCPUs (AMD EPYC).", "r²SCAN relaxation of the glass in the DFT code, 6 runs (118 atoms): 145 to 430 s each on 16 vCPUs (AMD EPYC, Intel Xeon).", "levels of the glass in the DFT code, once with HSE06 and twice with dielectric-dependent PBE0, 6 runs (118 atoms): 361 to 1,123 s each on 16 vCPUs (AMD EPYC, Intel Xeon).", "melt and quench of the insulator on the channel with PET-MAD, 10 runs (299 atoms): 792 to 2,206 s each on 16 vCPUs (AMD EPYC, Intel Xeon).", "r²SCAN relaxation of the stack in the DFT code, 10 runs (389 atoms): 479 to 1,383 s each on 16 vCPUs (AMD EPYC, Intel Xeon)."]}